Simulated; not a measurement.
{"formula": "BaNi2Rh", "space_group": "R-3m", "property": "plasma frequency and Fermi velocity", "method": {"name": "r²SCAN", "program": "The DFT code and BoltzTraP2 26.3.1", "known_error": "In our tests on 28 metals, its plasma frequencies missed the measured ones by 13% in the median and were mostly too high, most of all in the magnets Fe and FeSn, at 1.7 and 2.6 times the measured."}, "notes": ["The sums over the Fermi surface are at 300 K, without spin–orbit coupling. The plasma frequency is Drude's, unscreened. All electrons are taken to have one mean free path λ, which isn't calculated. Correlations that make electrons heavier are left out.", "These are the figures of the magnetic order that is given, and can change much with that order."], "caution": "Some of these results are doubtful; see the notes after them.", "structure": {"cell": {"a": 4.2, "c": 16.181}, "sites": [["Ba", "3a", 0, 0, 0], ["Ni", "6c", 0, 0, 0.181], ["Rh", "3b", 0, 0, 0.5]], "relaxed_in": "r²SCAN", "starting_structure": "a calculated one from the Alexandria database"}, "values": {"plasma_frequency_eV": 2.6, "rms_fermi_velocity_1e5_m_per_s": 1.79, "resistivity_times_mean_free_path_1e-16_ohm_m2": 23.3, "lowest_plasma_frequency_eV": 0.51, "highest_plasma_frequency_eV": 3.17, "resistivity_times_mean_free_path_along_best_axis_1e-16_ohm_m2": 15.7, "resistivity_times_mean_free_path_along_worst_axis_1e-16_ohm_m2": 557}, "ground_state": {"method": "r²SCAN", "program": "dft", "energy_above_hull_meV_per_atom": 45, "magnetic_order": "antiferromagnetic", "kind_of_order_is_decided_in_this_method": false}, "notes_on_the_results": {"notes": ["The plasma frequency is 3.17 eV in the ab plane and 0.51 along c, with a root mean square of 2.60. On their own k-mesh, these sums have 1.66 states per eV and atom at the Fermi level.", "The resistivity times λ is 15.7 × 10⁻¹⁶ Ω m² in the ab plane and 557 along c, with a harmonic mean of 23.3.", "These figures aren't quite converged: between the two densest k-meshes that were used, the lowest, the middle and the highest plasma frequency differ by 0.00, 0.13 and 0.13 eV, and their root mean square by 4%.", "A check of the slopes at some points suggests that the interpolation makes the plasma frequency about 4% too low.", "The remaining notes are on the crystal's structure and ground state.", "The magnetic order is undecided, since the lowest states are too close to rank with confidence. DFT often gives a metal weak moments that the real one lacks, so this one's may not be real."]}, "run_times": {"this_property": ["r²SCAN single point with band energies, 31 runs (8 atoms, 1,600 k-points, spin-polarised): from 26 s (bands at 66 k-points) to 59 s (bands at 320 k-points) on 16 vCPUs (AMD EPYC), summing to 18 min.", "BoltzTraP2, band interpolation and Boltzmann transport, 5 runs (8 atoms, 18 bands): from 5 s (66 irreducible k-points) to 80 s (3,000 irreducible k-points) on 4 vCPUs (AMD EPYC), summing to 1.8 min.", "BoltzTraP2, band interpolation and Boltzmann transport (8 atoms, 18 bands, 8,556 irreducible k-points): 5.6 min on 32 vCPUs (AMD EPYC).", "Together these used 7.9 vCPU-hours."]}}